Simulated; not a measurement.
{"formula": "Ag4BiSb", "space_group": "F-43m", "property": "electric field gradients and quadrupole couplings", "method": {"name": "r²SCAN", "program": "dft", "known_error": "In our tests on 74 crystals, 83 quadrupole couplings of various elements lay typically 10% from the measured ones, and within 25% four times in five, though small ones can be far off."}, "notes": ["The gradients are for atoms at rest. Vzz is the tensor's principal value of largest size.", "Spin–orbit coupling is left out, which can move the gradients at and beside Bi and Sb. In our tests it moved some heavy elements' by next to nothing, and Bi's in Bi₂Se₃ by over half."], "structure": {"cell": {"a": 7.99}, "sites": [["Ag", "16e", 0.625, 0.625, 0.625], ["Bi", "4a", 0, 0, 0], ["Sb", "4c", 0.25, 0.25, 0.25]], "relaxed_in": "r²SCAN", "starting_structure": "a calculated one from the Alexandria database"}, "values": {"sites": {"Ag": {"Vzz_1e21_V_per_m2": -10.5, "asymmetry": 0.0, "Vzz_axis": "along ⟨111⟩"}, "Bi": {"Vzz_1e21_V_per_m2": 0.0}, "Sb": {"Vzz_1e21_V_per_m2": 0.0}}}, "ground_state": {"method": "r²SCAN", "program": "dft", "energy_above_hull_meV_per_atom": 154, "magnetic_order": "none"}, "notes_on_the_results": {"notes": ["Among the atoms of Ag, Vzz lies along 4 different directions.", "By Löwdin's projections, Ag's d orbitals hold 9.86 electrons, and dxy + dx²−y² − (dxz + dyz)/2 − dz² is 0.00, with z along the axis of Vzz. These counts move charge from anions to cations, so they compare only between sites with like neighbours, and to about 0.03 electron. A positive imbalance makes Vzz more positive, but uneven p orbitals, which aren't counted, often outweigh it."]}, "run_times": {"this_property": ["r²SCAN single point with electric field gradients, 2 runs (6 atoms): 17 s (11×11×11 k-mesh) and 36 s (15×15×15 k-mesh) on 4 vCPUs (Intel Xeon).", "r²SCAN single point (6 atoms, 9×9×9 k-mesh): 14 s on 4 vCPUs (Intel Xeon).", "Together these used 4.5 vCPU-minutes."]}}